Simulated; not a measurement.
{"formula": "Co4N", "space_group": "Pm-3m", "property": "relaxed structure and formation energy", "method": {"name": "r²SCAN", "program": "dft", "known_error": "On magnetic metals in our tests, it missed measured formation enthalpies by 0.08 eV per atom and volumes by 2% on average."}, "notes": ["A learned potential took the relaxation's first steps, and DFT finished it. No distortion of lower symmetry was looked for, except any that an order of spins or orbitals brings, so the crystal may be unstable against one.", "The hull is built from a list of measured and predicted phases of these elements, in the same method. Most of those were relaxed by a learned potential and then loosely by DFT, which in a few left the potential's cell as it was.", "In our tests the cohesive energies of 22 transition metals missed by 0.4 eV per atom on average, and a compound carries its elements' errors in proportion.", "The states at the Fermi level are averaged over about 0.1 eV.", "A label such as Co1 counts that element's sites, in the structure's order.", "Our list of phases has no other structure of this formula, so none was compared.", "The relaxed crystal is itself among the listed phases, one from the Materials Project.", "r²SCAN can give a metal moments that are too large, or that the real one lacks, and can choose the wrong order.", "r²SCAN puts the magnetic metals Cr, Fe and Co too low in energy beside many of their compounds, so this crystal's energy above the hull may be too high."], "values": {"formation_energy_eV_per_atom": 0.091, "energy_above_hull_meV_per_atom": 94, "cohesive_energy_eV_per_atom": 4.65, "band_gap_eV": 0.0, "states_at_fermi_level_per_eV_per_atom": 0.98, "unenhanced_sommerfeld_coefficient_mJ_per_K2_per_mol_of_atoms": 2.3, "density_g_per_cm3": 8.16, "volume_Å3_per_atom": 10.17, "magnetic_order": "ferromagnetic", "kind_of_order_is_decided_in_this_method": true, "net_moment_μB_per_formula_unit": 6.87, "dimensions_of_bonding": 3, "is_polar": false, "nearest_neighbours_Å": {"Co–N": 1.85, "Co–Co": 2.62}, "neighbours": {"Co1": "12 Co at 2.62 Å [cuboctahedron]", "Co2": "2 N at 1.85 Å (180° apart) and 12 Co at 2.62 Å", "N": "6 Co at 1.85 Å [NCo₆ octahedron]"}, "lowest_mixture_of_other_formulas": [{"formula": "Co", "share_of_atoms": 0.8}, {"formula": "N2", "space_group": "Pa-3", "share_of_atoms": 0.2, "formation_energy_eV_per_atom": -0.016, "structure_is_from": "the Materials Project"}], "energy_above_that_mixture_meV_per_atom": 94}, "structure": {"cell": {"a": 3.704}, "sites": [["Co", "1a", 0, 0, 0], ["Co", "3c", 0, 0.5, 0.5], ["N", "1b", 0.5, 0.5, 0.5]], "relaxed_in": "r²SCAN", "before_relaxation": {"source": "a calculated one from the Materials Cloud three-dimensional crystals database, as copied in the data set Massive Atomic Diversity", "space_group": "Pm-3m", "cell": {"a": 3.669}, "sites": [["Co", "1a", 0, 0, 0], ["Co", "3c", 0, 0.5, 0.5], ["N", "1b", 0.5, 0.5, 0.5]]}}, "notes_on_the_results": {"notes": ["The formation energy is relative to ferromagnetic fcc Co (lower in r²SCAN than its usual form) and N₂ molecules."]}, "run_times": {"relaxation_and_ground_state": ["r²SCAN single point, 13 runs: from 4 s (5 atoms, 864 k-points, light settings) to 3.3 min (5 atoms, 864 k-points, spin-polarised, light settings) on 4 vCPUs, summing to 11 min.", "r²SCAN single point, 3 runs (spin-polarised): from 19 s (20 atoms, 256 k-points, light settings) to 23 s (10 atoms, 968 k-points) on 16 vCPUs, summing to 63 s.", "r²SCAN relaxation, 2 runs (5 atoms, 686 k-points, spin-polarised, 5 steps): 26 to 32 s each on 4 vCPUs (Intel Xeon).", "r²SCAN relaxation, 3 runs (spin-polarised): from 1.8 min (10 atoms, 7×7×7 k-mesh, 9 steps) to 5.3 min (20 atoms, 196 k-points, 10 steps) on 16 vCPUs, summing to 9.5 min.", "r²SCAN relaxation, with its SCF unconverged (10 atoms, 7×7×7 k-mesh, spin-polarised): 18 s on 16 vCPUs (AMD EPYC).", "r²SCAN single point with band energies (5 atoms, 13×13×13 k-mesh, bands at 146 k-points, spin-polarised): 36 s on 4 vCPUs (Intel Xeon).", "Together these used 3.8 vCPU-hours."]}}